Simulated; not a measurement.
{"formula": "KRu4O8", "space_group": "I4/m", "property": "Mössbauer parameters", "of": {"nucleus": "99Ru"}, "method": {"name": "r²SCAN", "program": "dft", "known_error": "In our tests its isomer shifts missed 11 measured ones by 0.06 mm/s on average, of a range of 1.9."}, "notes": ["The parameters are for atoms at rest. Velocities are for the γ ray of 89.4 keV. The coupling is eQVzz, for the excited level's tabulated quadrupole moment Q of +231 mb (Stone, IAEA, INDC(NDS)-0833, 2021).", "The hyperfine field rests on the calculated magnetic order, leaves out its orbital and dipolar parts, which can be as large, and isn't given as a value. In our tests on two oxides, with parallel spins, it was 0.9 and 2.9 times the measured one.", "The isomer shift is against Ru metal, from the density at the nucleus by a straight line that is fitted to the measured shifts of 11 sites. Four of those are complex ions, which we calculated in salts of our own choice. We haven't compared this nucleus's calculated couplings with measured ones.", "The gradients are those of the magnetic state, whose order, uneven filling of the orbitals or slight distortion can give a site a gradient or an asymmetry that the structure's symmetry forbids.", "The gradient at Ru depends on how its open d shell is filled, which spin–orbit coupling, left out here, can change. In our tests on four salts of Fe with nearly degenerate d orbitals, the splittings were mostly 1.6 to 3 times too large.", "The remaining notes are on the crystal's structure and ground state.", "Without a U, r²SCAN can turn an insulating oxide or halide with moments into a metal.", "r²SCAN can give a metal moments that are too large, or that the real one lacks, and can choose the wrong order."], "caution": "The crystal's structure or ground state is in some doubt; see the notes after the results.", "structure": {"cell": {"a": 9.868, "c": 3.157}, "sites": [["K", "2a", 0, 0, 0], ["Ru", "8h", 0.1479, 0.331, 0], ["O", "8h", 0.0457, 0.6593, 0], ["O", "8h", 0.3017, 0.6497, 0]], "relaxed_in": "r²SCAN", "starting_structure": "a measured one from the Crystallography Open Database"}, "values": {"sites": {"Ru": {"isomer_shift_mm_per_s": -0.33, "quadrupole_coupling_mm_per_s": 0.73, "Vzz_1e21_V_per_m2": 9.41, "asymmetry": 0.64, "Vzz_axis": "at right angles to c (towards a neighbouring O)", "contact_hyperfine_field_T": null}}}, "ground_state": {"method": "r²SCAN", "program": "dft", "energy_above_hull_meV_per_atom": 0, "magnetic_order": "antiferromagnetic"}, "notes_on_the_results": {"notes": ["At Ru the calculation gives a contact hyperfine field of size 20.4 T.", "By Löwdin's projections, Ru's d orbitals hold 6.32 electrons, and dxy + dx²−y² − (dxz + dyz)/2 − dz² is +0.42, with z along the axis of Vzz. These counts move charge from anions to cations, so they compare only between sites with like neighbours, and to about 0.03 electron. A positive imbalance makes Vzz more positive, but uneven p orbitals, which aren't counted, often outweigh it.", "The remaining notes are on the crystal's structure and ground state.", "A non-collinear magnetic order, of which none was calculated, is likely to be lower.", "The ground state leaves out spin–orbit coupling, which is strong on Ru, and can change or remove the moments, and with them the order and any gap."]}, "run_times": {"this_property": ["r²SCAN single point with electric field gradients, 2 runs (13 atoms, spin-polarised): 59 s (625 k-points) and 84 s (1,280 k-points) on 16 vCPUs (AMD EPYC).", "r²SCAN single point (13 atoms, 648 k-points, spin-polarised): 95 s on 16 vCPUs (AMD EPYC).", "Together these used 63 vCPU-minutes."]}}